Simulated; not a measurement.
{"formula": "KNa2AsS4", "space_group": "I-42m", "property": "spin–orbit splittings at the band edges", "method": {"name": "r²SCAN with spin–orbit coupling", "program": "dft", "known_error": "In our tests on 11 semiconductors with no atom heavier than tellurium, r²SCAN's split-off energies were typically 5% under the measured ones (in Carrier and Wei, arXiv:cond-mat/0403409), while its gaps are usually too narrow, and its spin splittings have had only one test against measurement (Sakano et al., arXiv:1205.3005)."}, "notes": ["The bands, and so the gap, were made self-consistent with spin–orbit coupling, with no atom moved.", "Coordinates of k are in the reciprocal axes of the conventional cell.", "The remaining notes are on the crystal's structure and ground state.", "The gap in r²SCAN+rVV10 is typically 20 to 30% too narrow, by our tests."], "structure": {"cell": {"a": 7.106, "c": 8.031}, "sites": [["K", "2a", 0, 0, 0], ["Na", "4d", 0, 0.5, 0.25], ["As", "2b", 0, 0, 0.5], ["S", "8i", 0.1798, 0.1798, 0.3496]], "relaxed_in": "r²SCAN+rVV10", "starting_structure": "a calculated one from the Alexandria database"}, "values": {"r²SCAN_gap_without_the_coupling_eV": 2.31, "r²SCAN_gap_with_the_coupling_eV": 2.3, "valence_top_at": "zone-boundary point k = (0, 0, 1)", "conduction_bottom_at": "zone-boundary point k = (0, 0, 1)", "valence_spin_splitting_meV": 0, "valence_spin_splitting_coefficient_α_eV_Å": "under 0.05", "conduction_spin_splitting_meV": 0, "conduction_spin_splitting_coefficient_α_eV_Å": "under 0.05"}, "ground_state": {"method": "r²SCAN+rVV10", "program": "dft", "energy_above_hull_meV_per_atom": 9, "magnetic_order": "none"}, "notes_on_the_results": {"notes": ["Without the coupling, the valence edge at the zone-boundary point k = (0, 0, 1) has three levels within 24 meV. With it, the second pair of levels there lies 11 meV lower than the first, and the third 54 meV lower. The closest fit to one threefold level has a split-off energy of 43 meV. That doesn't count as a value, since unrelated levels can fit so small an energy by chance.", "Without the coupling, the conduction edge isn't a threefold level that lies clear of the other bands, so it gets no split-off energy.", "Spins at the valence edge: the band's two branches lie within 1 meV of each other. Near the zone-boundary point k = (0, 0, 1) they have no splitting that is linear in k, or one with a coefficient under 0.05 eV Å. The fit gives about 0.012, which is too small to be resolved here.", "Spins at the conduction edge: the band's two branches lie within 1 meV of each other. Near the zone-boundary point k = (0, 0, 1) they have no splitting that is linear in k, or one with a coefficient under 0.05 eV Å."]}, "run_times": {"this_property": ["r²SCAN single point, 2 runs (8 atoms): 6 s (75 k-points) and 8 s (192 k-points) on 4 vCPUs.", "r²SCAN single point with band energies, 2 runs (8 atoms, 75 k-points): 11 s (bands at 36 k-points) and 12 s (bands at 3 k-points) on 4 vCPUs (Intel Xeon).", "r²SCAN+SOC single point with band energies (8 atoms, 75 k-points, with a search for the band edges over many further k-points): 14 s on 16 vCPUs (AMD EPYC).", "Together these used 6.2 vCPU-minutes."]}}